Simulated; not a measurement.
{"formula": "CsRuH2F8", "space_group": "C2/m", "property": "Bader charges", "method": {"name": "r²SCAN, with Bader's analysis of the density", "program": "our DFT code", "known_error": "In our tests on over 100 crystals, our DFT code's and VASP's mean charges of an element differed by 0.01 e in the median, and by about 0.3 e at most, in perchlorates, where our DFT code's match a calculation with all the electrons."}, "notes": ["Sites are numbered by element in the order of the structure's list, and are given only where an element's atoms differ by 0.05 e or more.", "A Bader charge is not an oxidation state: in a salt it's usually smaller, and in an alloy it also counts how the atoms share the space.", "Our own script averages the atoms' charges, and gives any maximum of the density on a bond between two like atoms of a non-metal or metalloid to those atoms.", "The remaining notes are on the crystal's structure and ground state.", "r²SCAN can choose the wrong magnetic order, or give one to a crystal that really has none."], "caution": "The crystal's structure or ground state is in some doubt; see the notes after the results.", "structure": {"cell": {"a": 8.898, "b": 5.536, "c": 8.276, "beta": 103.29}, "sites": [["Cs", "2a", 0, 0, 0], ["Ru", "2c", 0, 0, 0.5], ["H", "4i", 0.2977, 0, 0.751], ["F", "4i", 0.2173, 0, 0.5567], ["F", "4i", 0.3204, 0, 0.8692], ["F", "8j", 0.0009, 0.2338, 0.662]], "relaxed_in": "r²SCAN", "starting_structure": "a calculated one from the Alexandria database"}, "values": {"mean_charges_e": {"Cs": 0.96, "Ru": 2.54, "H": 0.75, "F": -0.63}, "charges_of_unlike_sites_e": {"F1": -0.59, "F2": -0.78, "F3": -0.57}, "mean_basin_volumes_Å3": {"Cs": 36.6, "Ru": 9.3, "H": 1.1, "F": 16.3}}, "ground_state": {"method": "r²SCAN", "program": "our DFT code", "energy_above_hull_meV_per_atom": 27, "magnetic_order": "antiferromagnetic"}, "notes_on_the_results": {"notes": ["The basins leave out 10% of the cell, where the density is under 0.001 electrons per bohr³.", "The remaining notes are on the crystal's structure and ground state.", "The crystal's relaxation began in space group P-1 with 12 atoms in the primitive cell, and ended within 0.03 Å of the higher symmetry of space group C2/m.", "Without a U, the gap in r²SCAN of a compound with moments on an open d shell can be several times too narrow.", "The ground state leaves out spin–orbit coupling, which is strong on Ru, and can change or remove the moments, and with them the order and any gap."]}, "run_times": {"this_property": ["Our DFT code, r²SCAN single point with Bader charges (24 atoms, 105 k-points, spin-polarised): 39 s on 16 vCPUs (Intel Xeon)."]}}